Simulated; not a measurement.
{"material": "amorphous SiO₂/largely crystalline HfO₂ with an oxide layer of 75% Dy and 25% Sc", "family": "dipole layers between amorphous silica and largely crystalline hafnia", "design": {"dopant": "Sc", "codopant": "Dy", "share": 75}, "added_cations_1e14_per_cm2": {"Dy": 5.44, "Sc": 1.81}, "method": "Learned potentials made this structure. NEP89 quenched the two films, and PET-MAD relaxed them, and then, with every mass set to 25 u, melted the middle of the stack at 5000 K, held it at 3200 K for 4.5 ps, cooled it to 1400 K in 9 ps and then to 100 K, and relaxed it. r²SCAN in our DFT code at 500 eV (PAW, Γ point, dipole correction) then relaxed it for up to 12 steps, towards 0.12 eV/Å. Atoms tagged 0 stayed where the potentials put them, and those tagged 2 moved as one body. The undoped stacks' and crystalline oxides' values were calculated beforehand in our DFT code, with the same PAW files. A threshold shift is the vacuum step of a blank, which is the same stack with a layer of HfO₂, less this stack's. The learned potential is poor for open 4f shells, so it melted Y in place of Dy, and only the DFT relaxation tells the two apart. There Dy is trivalent, with its 4f electrons held in the core, so their levels are left out of the gap.", "check_against_measurements": "This method missed its check: for six elements, differences between mean shifts were 0.32 V off, where 0.25 was allowed and predicting no change gives 0.44. That supports a large change's direction, and not its size. The other quantities are unchecked. Measured with Dy alone, in other stacks: about −0.25 V from a 1 nm cap, of which an unknown share reached the interface (Van Elshocht et al., Journal of Vacuum Science and Technology B 27, 209, 2009). Measured with Sc alone, in other stacks: −0.05 V for a whole film of its oxide, with fixed charge taken out (Adachi et al., ECS Transactions 11(4), 157, 2007).", "limits": "There is no silicon channel, gate metal or fixed charge, and the layer was put at the interface by hand. The potentials have no explicit long-range electrostatics. PET-MAD's energies favour large dipoles more than r²SCAN's do, so it probably exaggerates differences between layers. The slab's free faces can set its gap. The melt's height is fixed by an assumed volume for each oxide, which the added thickness mostly repeats.", "note": "This is one small glass. Its step scatters from glass to glass by 0.6 to 1.2 V, depending on the layer, so only the mean of many is a prediction. A state's shares are as our DFT code divides it among the atoms, and another division would give other shares.", "caution": "Some of these results are doubtful; see the notes after them.", "zero_of_the_shifts": "The blank only adds HfO₂ to HfO₂, which should shift nothing, yet its vacuum step lies 0.26 ± 0.05 V from that of the stack with no layer, for an unknown cause. So the zero of these shifts is unsure by about that much, and those from the blank were mostly more negative than the measured ones.", "threshold_shift_of_all_cells_V": {"mean": -0.432, "standard_error": 0.078, "cells": 127, "mean_from_the_stack_with_no_layer": -0.169}, "r2SCAN": {"vacuum_step_hafnia_less_silica_eV": -2.544, "slab_gap_eV": 3.591, "highest_filled_state_shares": {"Si": 0.02, "O": 0.96, "Hf": 0.0, "Dy": 0.01, "Sc": 0.0}, "lowest_empty_state_shares": {"Si": 0.0, "O": 0.4, "Hf": 0.6, "Dy": 0.0, "Sc": 0.0}, "threshold_shift_V": 1.139, "largest_force_left_eV_per_angstrom": 0.104, "dopants": {"Dy": {"effective_coordination_number": 5.12, "oxygen_bond_angstrom": 2.248, "share_of_its_oxygens_on_Si": 0.48, "share_of_its_oxygens_on_Hf": 0.62}, "Sc": {"effective_coordination_number": 4.39, "oxygen_bond_angstrom": 2.044, "share_of_its_oxygens_on_Si": 0.78, "share_of_its_oxygens_on_Hf": 0.44}}, "Si_O_Si_bridges": 38, "oxygens_on_one_Si": 20, "O_O_bonds": 0}, "structure_from_the_learned_potentials": {"cell_angstrom": [10.5, 10.5, 29.0], "elements": "Si O Si O O Si Si O Si O O O O Si O Si O O O O Si O Si O O Si Si Si O O O O Si O O Si O O O Si O O O Si O Si O O O O O O O Si Si O O O O O O O Si Si Si O Si O O Si O O O Hf O O O Hf Hf O Hf O O O O O O O O O O Hf O O O Hf O O O Hf O O O O O Hf O O O Hf O Hf O Hf Hf O Hf O O O O O Hf Hf O Hf Hf O O O Hf O Hf Hf O O Hf O O O Hf O Hf Hf O O O Dy O Dy Dy O O Sc Sc O Dy O Dy Dy O O O O", "tags": "00001100011011111111101000011110101011010100110101001100111000000000110012211121221212212221111111212211222122122122121112221111221221122122211111111111111111111111", "positions_angstrom": [[4.75, 7.036, 8.669], [2.42, 5.132, 5.923], [0.911, 1.338, 6.188], [9.968, 1.146, 5.419], [0.677, 10.076, 12.861], [7.158, 5.496, 9.309], [4.015, 5.354, 6.301], [6.361, 6.863, 8.879], [9.177, 10.267, 5.852], [10.209, 7.365, 9.853], [7.793, 9.747, 11.038], [8.077, 5.046, 8.022], [10.082, 3.592, 15.281], [7.019, 9.47, 12.439], [5.989, 4.529, 9.919], [9.906, 5.975, 10.697], [3.218, 4.402, 10.246], [8.284, 5.696, 10.497], [3.672, 9.451, 11.6], [1.902, 8.862, 9.66], [1.9, 4.846, 9.369], [4.184, 5.686, 7.91], [2.926, 8.25, 10.801], [8.884, 2.545, 8.134], [4.571, 6.675, 5.513], [6.017, 2.934, 6.276], [1.333, 4.062, 6.517], [8.193, 0.798, 10.748], [8.168, 9.292, 13.558], [8.157, 1.69, 12.068], [2.161, 7.432, 11.939], [9.097, 10.41, 7.492], [0.579, 2.338, 15.071], [2.568, 8.235, 5.532], [5.83, 0.2, 12.606], [8.727, 3.839, 7.161], [2.241, 1.339, 11.422], [7.059, 1.322, 9.712], [7.56, 3.459, 6.071], [8.986, 7.02, 16.054], [10.188, 4.301, 6.524], [4.528, 0.805, 9.427], [1.618, 2.688, 5.682], [0.97, 7.788, 8.885], [1.858, 6.397, 8.853], [1.515, 0.928, 12.799], [4.386, 8.223, 7.609], [0.711, 2.214, 13.411], [6.209, 0.022, 7.528], [9.617, 0.812, 9.94], [0.701, 8.116, 7.35], [10.209, 9.089, 5.332], [4.964, 2.783, 11.641], [3.417, 1.637, 15.096], [6.171, 10.5, 5.898], [0.667, 1.459, 7.788], [10.018, 6.082, 12.334], [4.882, 5.339, 12.173], [4.093, 7.373, 10.082], [5.818, 1.536, 5.437], [7.659, 10.104, 5.322], [1.819, 3.884, 8.038], [4.148, 8.184, 5.986], [5.887, 1.155, 8.638], [1.2, 8.951, 6.046], [4.926, 4.071, 5.883], [9.696, 1.158, 8.378], [5.078, 9.391, 5.397], [9.117, 5.976, 17.3], [4.717, 4.301, 10.98], [1.77, 10.483, 6.058], [5.759, 2.565, 7.847], [3.795, 7.668, 17.094], [4.235, 2.577, 23.254], [0.235, 9.58, 21.665], [6.679, 4.354, 19.877], [4.927, 2.156, 14.839], [4.93, 9.517, 19.716], [6.901, 7.827, 22.151], [7.825, 0.307, 17.198], [4.238, 6.076, 23.253], [3.092, 0.828, 23.675], [9.416, 0.505, 19.456], [5.534, 7.825, 23.623], [7.875, 8.172, 16.393], [0.237, 6.079, 21.665], [5.485, 9.579, 21.667], [5.527, 9.6, 15.378], [0.282, 4.327, 23.62], [8.011, 2.577, 21.862], [8.013, 6.077, 21.86], [2.691, 6.124, 19.356], [6.781, 8.009, 20.016], [5.866, 9.428, 17.982], [4.251, 4.892, 19.447], [5.795, 6.211, 19.549], [0.755, 2.266, 17.941], [1.445, 0.852, 20.018], [8.341, 4.327, 23.673], [7.835, 9.758, 18.865], [5.482, 2.578, 21.666], [3.093, 7.828, 23.675], [1.603, 9.639, 17.854], [1.431, 7.74, 20.072], [0.232, 2.576, 21.662], [9.487, 2.576, 23.25], [3.091, 4.328, 23.678], [6.668, 0.457, 20.022], [5.533, 4.326, 23.623], [9.489, 9.576, 23.253], [6.153, 2.539, 17.747], [9.486, 6.076, 23.25], [0.285, 0.828, 23.622], [5.991, 0.88, 16.306], [1.65, 4.327, 22.149], [2.763, 9.578, 21.863], [2.458, 1.267, 18.078], [5.485, 6.076, 21.666], [5.318, 6.984, 14.761], [9.417, 8.377, 19.042], [1.444, 4.677, 20.01], [8.343, 0.829, 23.678], [4.237, 9.577, 23.252], [6.9, 0.827, 22.152], [0.451, 4.797, 10.2], [0.468, 9.513, 19.547], [5.729, 7.834, 16.472], [2.943, 0.725, 13.792], [2.76, 2.578, 21.864], [2.764, 6.076, 21.863], [5.014, 2.814, 19.373], [5.533, 0.829, 23.624], [1.65, 0.826, 22.148], [1.929, 8.034, 16.619], [1.444, 6.429, 17.807], [8.012, 9.578, 21.869], [1.652, 7.827, 22.149], [4.059, 0.767, 19.422], [8.343, 7.824, 23.677], [0.284, 7.828, 23.621], [6.899, 4.327, 22.149], [9.247, 3.967, 19.137], [4.162, 0.92, 11.314], [10.295, 2.326, 19.573], [7.349, 1.353, 14.936], [6.108, 8.136, 12.414], [2.335, 8.232, 14.69], [6.525, 6.127, 13.205], [3.671, 0.739, 16.461], [0.602, 8.01, 13.276], [4.293, 8.769, 13.692], [0.128, 0.905, 15.613], [8.532, 6.15, 14.741], [9.312, 4.562, 13.736], [6.639, 2.227, 13.239], [6.343, 6.099, 17.638], [7.691, 4.241, 17.66], [7.474, 4.075, 13.407], [8.87, 10.232, 15.335], [10.157, 6.068, 19.274], [2.176, 2.613, 15.498], [4.168, 7.585, 19.756], [10.369, 7.859, 15.668], [3.426, 2.916, 18.292]]}, "structure_after_r2SCAN": {"cell_angstrom": [10.5, 10.5, 29.0], "elements": "Si O Si O O Si Si O Si O O O O Si O Si O O O O Si O Si O O Si Si Si O O O O Si O O Si O O O Si O O O Si O Si O O O O O O O Si Si O O O O O O O Si Si Si O Si O O Si O O O Hf O O O Hf Hf O Hf O O O O O O O O O O Hf O O O Hf O O O Hf O O O O O Hf O O O Hf O Hf O Hf Hf O Hf O O O O O Hf Hf O Hf Hf O O O Hf O Hf Hf O O Hf O O O Hf O Hf Hf O O O Dy O Dy Dy O O Sc Sc O Dy O Dy Dy O O O O", "tags": "00001100011011111111101000011110101011010100110101001100111000000000110012211121221212212221111111212211222122122122121112221111221221122122211111111111111111111111", "positions_angstrom": [[4.75, 7.036, 8.669], [2.42, 5.132, 5.923], [0.911, 1.338, 6.188], [9.968, 1.146, 5.419], [0.629, 10.18, 12.651], [7.157, 5.499, 9.305], [4.015, 5.354, 6.301], [6.361, 6.863, 8.879], [9.177, 10.267, 5.852], [10.192, 7.385, 9.831], [7.715, 9.792, 11.078], [8.077, 5.046, 8.022], [10.016, 3.818, 15.023], [6.905, 9.572, 12.473], [5.97, 4.564, 9.929], [9.889, 6.002, 10.668], [3.195, 4.408, 10.225], [8.29, 5.684, 10.482], [3.71, 9.555, 11.483], [1.885, 8.862, 9.671], [1.879, 4.848, 9.359], [4.184, 5.686, 7.91], [2.946, 8.306, 10.793], [8.884, 2.545, 8.134], [4.571, 6.675, 5.513], [6.017, 2.934, 6.276], [1.333, 4.062, 6.517], [8.161, 0.833, 10.771], [8.063, 9.453, 13.582], [8.12, 1.766, 12.071], [2.241, 7.622, 12.066], [9.097, 10.41, 7.492], [0.441, 2.517, 14.858], [2.568, 8.235, 5.532], [5.747, 0.318, 12.585], [8.727, 3.839, 7.161], [2.253, 1.446, 11.324], [7.004, 1.345, 9.755], [7.56, 3.459, 6.071], [8.681, 7.309, 16.003], [10.188, 4.301, 6.524], [4.476, 0.841, 9.342], [1.618, 2.688, 5.682], [0.97, 7.788, 8.885], [1.851, 6.401, 8.858], [1.464, 1.032, 12.657], [4.386, 8.223, 7.609], [0.657, 2.315, 13.235], [6.209, 0.022, 7.528], [9.575, 0.82, 9.948], [0.701, 8.116, 7.35], [10.209, 9.089, 5.332], [4.954, 2.854, 11.628], [3.261, 1.795, 15.013], [6.171, 10.5, 5.898], [0.667, 1.459, 7.788], [10.014, 6.212, 12.295], [4.746, 5.405, 12.149], [4.072, 7.375, 10.081], [5.818, 1.536, 5.437], [7.659, 10.104, 5.322], [1.819, 3.884, 8.038], [4.148, 8.184, 5.986], [5.887, 1.155, 8.638], [1.2, 8.951, 6.046], [4.926, 4.071, 5.883], [9.696, 1.158, 8.378], [5.078, 9.391, 5.397], [8.81, 6.283, 17.262], [4.682, 4.354, 10.96], [1.77, 10.483, 6.058], [5.759, 2.565, 7.847], [3.401, 7.831, 17.264], [3.98, 3.03, 23.192], [-0.02, 10.034, 21.604], [6.409, 4.798, 19.834], [4.754, 2.341, 14.761], [4.642, 9.996, 19.668], [6.646, 8.28, 22.089], [7.605, 0.571, 17.181], [3.983, 6.529, 23.191], [2.837, 1.281, 23.614], [9.135, 0.911, 19.45], [5.279, 8.278, 23.561], [7.511, 8.406, 16.316], [-0.018, 6.532, 21.603], [5.231, 10.032, 21.605], [5.216, 9.851, 15.355], [0.028, 4.78, 23.558], [7.756, 3.03, 21.8], [7.759, 6.53, 21.798], [2.46, 6.647, 19.167], [6.536, 8.442, 19.961], [5.564, 9.82, 17.932], [3.97, 5.334, 19.379], [5.507, 6.649, 19.528], [0.432, 2.644, 17.842], [1.184, 1.297, 19.94], [8.087, 4.78, 23.611], [7.576, 10.126, 18.887], [5.228, 3.031, 21.605], [2.839, 8.281, 23.613], [1.324, 10.055, 17.782], [1.205, 8.203, 20.006], [-0.023, 3.029, 21.601], [9.232, 3.029, 23.188], [2.836, 4.781, 23.616], [6.378, 0.873, 19.967], [5.278, 4.779, 23.561], [9.235, 10.029, 23.192], [5.871, 2.886, 17.716], [9.232, 6.529, 23.188], [0.03, 1.281, 23.56], [5.777, 1.127, 16.281], [1.395, 4.78, 22.088], [2.509, 10.031, 21.801], [2.166, 1.696, 17.937], [5.231, 6.53, 21.604], [4.919, 7.215, 14.838], [9.176, 8.78, 18.986], [1.221, 5.179, 19.928], [8.089, 1.282, 23.616], [3.982, 10.03, 23.19], [6.645, 1.28, 22.09], [0.439, 4.822, 10.206], [0.208, 9.938, 19.48], [5.381, 8.142, 16.483], [2.817, 0.805, 13.754], [2.506, 3.031, 21.803], [2.51, 6.529, 21.801], [4.673, 3.234, 19.272], [5.279, 1.282, 23.563], [1.395, 1.28, 22.086], [1.59, 8.401, 16.59], [1.023, 6.838, 17.75], [7.757, 10.031, 21.807], [1.397, 8.28, 22.087], [3.758, 1.238, 19.353], [8.088, 8.277, 23.615], [0.03, 8.282, 23.559], [6.645, 4.78, 22.087], [8.978, 4.356, 19.16], [4.162, 1.01, 11.216], [10.036, 2.715, 19.513], [7.158, 1.515, 14.91], [5.979, 8.245, 12.532], [2.097, 8.488, 14.712], [6.185, 6.251, 13.374], [3.48, 1.013, 16.453], [0.487, 8.174, 13.214], [4.041, 8.98, 13.64], [-0.052, 1.128, 15.473], [8.298, 6.415, 14.683], [9.103, 4.847, 13.654], [6.557, 2.361, 13.165], [6.047, 6.46, 17.629], [7.363, 4.625, 17.75], [7.284, 4.256, 13.396], [8.674, 10.441, 15.346], [9.909, 6.441, 19.232], [2.011, 2.772, 15.389], [3.929, 8.052, 19.776], [10.051, 8.203, 15.661], [3.129, 3.354, 18.141]]}, "notes_on_the_results": {"known_limit": "Where our DFT code holds a lanthanide's 4f shell in the core, it uses pslibrary's PAW files with an added f projector. That projector was set by agreement with VASP, so a repeat in VASP isn't wholly independent. "}, "run_times": ["melt and quench of 2 cells with the learned potential PET-MAD, 64 runs (164 atoms): 2,870 to 5,125 s each on 4 vCPUs (AMD EPYC).", "r²SCAN relaxation in our DFT code, 128 runs (164 atoms): 122 to 1,159 s each on 16 vCPUs (AMD EPYC, Intel Xeon).", "HSE06 single point in our DFT code, 4 runs (164 atoms): 461 to 818 s each on 16 vCPUs (AMD EPYC, Intel Xeon)."]}